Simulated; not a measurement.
{"formula": "Ag2GeTe3", "space_group": "Cc", "property": "piezoelectric response", "method": {"name": "r²SCAN+rVV10, from the Berry phases and stresses of strained cells, the Born charges and the vibrations at Γ, at 0 K, with the response to a field in r²SCAN", "program": "dft", "known_error": "In our tests of r²SCAN on three crystals like wurtzite, d₃₃ was 2 to 20% from the measured one, and a soft crystal's coefficients, or those whose electrons' and atoms' parts largely cancel, can be much further off."}, "notes": ["Those differ slightly, which adds to the error of any difference between the runs, and can by itself fail a check.", "The coefficients are the independent ones of one domain, in Voigt's notation, with x along a and y in the plane of a and b. e is for a held strain, and d for a free crystal. Both change sign in the inverted crystal.", "The values leave out spin–orbit coupling.", "The remaining notes are on the crystal's structure and ground state.", "r²SCAN+rVV10 puts Cu's and Ag's filled d levels too high, so such a compound's gap is typically 0.6 to 1.1 eV too narrow, and can close.", "With spin–orbit coupling a gap in r²SCAN+rVV10 is usually too narrow, so it needn't be nearer the real one than the gap without."], "caution": "Some of these results are doubtful; see the notes after them.", "values": {"largest_longitudinal_e_C_per_m2": null, "largest_longitudinal_d_pC_per_N": null, "largest_shear_d_pC_per_N": null, "size_of_hydrostatic_d_pC_per_N": null, "largest_longitudinal_g_mV_m_per_N": null, "largest_thickness_coupling_k2_percent": null, "largest_shear_thickness_coupling_k2_percent": null, "largest_clamped_film_e31f_C_per_m2": null, "largest_harvesting_figure_GPa": null, "e_C_per_m2": null, "d_pC_per_N": null}, "structure": {"cell": {"a": 7.511, "b": 13.495, "c": 7.538, "beta": 106.66}, "sites": [["Ag", "4a", 0, 0.0948, 0], ["Ag", "4a", 0.048, 0.2653, 0.5526], ["Ge", "4a", 0.0453, 0.4183, 0.0455], ["Te", "4a", 0.4252, 0.2384, 0.6688], ["Te", "4a", 0.4015, 0.4154, 0.1215], ["Te", "4a", 0.3971, 0.073, 0.175]], "relaxed_in": "r²SCAN+rVV10", "starting_structure": "a calculated one from the Open Quantum Materials Database"}, "ground_state": {"method": "r²SCAN+rVV10", "program": "dft", "energy_above_hull_meV_per_atom": 13, "magnetic_order": "none"}, "notes_on_the_results": {"notes": ["The numbers that follow are only as calculated, and are too unsure to count as results. In r²SCAN+rVV10 the least direct gap is only 0.23 eV, under our limit of 0.3 eV, below which the response to a field may not be converged.", "Piezoelectric stress coefficients, with x along a and y in the plane of a and b: e₁₁ = 0.34, e₁₂ = 0.20, e₁₃ = −0.07, e₁₅ = −0.13, e₂₄ = 0.00, e₂₆ = −0.03, e₃₁ = 0.10, e₃₂ = 0.02, e₃₃ = 0.02 and e₃₅ = −0.05 C/m².", "Elastic constants, with the atoms free and no field: C₁₁ = 52.7, C₁₂ = 26.0, C₁₃ = 22.5, C₂₂ = 71.1, C₂₃ = 27.8, C₃₃ = 62.1, C₄₄ = 12.5, C₅₅ = 8.2, C₆₆ = 13.9, C₁₅ = 11.3, C₂₅ = −2.2, C₃₅ = 1.8 and C₄₆ = −4.5 GPa.", "The longitudinal e is largest in size along (x, y, z) = (−0.99, 0.00, 0.12), at −0.35 C/m². Of that, +0.32 comes from the electrons with the atoms held, and −0.67 from the atoms' shifts.", "The coupling k² of a plate's longitudinal thickness vibration is too unsure to count as a result, since a strain or a vibration is so soft that a small error in its stiffness would change it by more than a quarter. A shear thickness vibration's k² is too unsure to count as a result, since a small error in the forces would change it by more than a quarter.", "In a film that its substrate holds in the plane, the transverse coefficient e₃₁,f, which is the charge on its faces for a stretch in the plane, is up to 0.44 C/m² in size, with the film's normal along (x, y, z) = (−0.98, 0.00, 0.17). With that normal, e₃₁,f is +0.44 C/m² for a stretch along (x, y, z) = (0.17, 0.00, 0.98), against +0.16 for one across that. Of the +0.44, +0.39 comes from the electrons with the atoms held, and +0.05 from the atoms' shifts. The harvesting figure e₃₁,f²/ε is up to 1.1 GPa, with the normal along (x, y, z) = (−0.99, 0.00, 0.17), where the film's relative permittivity is 19.0.", "The strain coefficients d are too unsure to count one by one, since together they would change by more than a quarter with C₁₁, C₂₂, … C₆₆ each 1 GPa stiffer and the vibrations stiffer by their likely error. Most of that change comes from the vibrations, the lowest of which is at 19 cm⁻¹. So stiffened, the largest longitudinal d would be 14.2 pC/N, a plate's largest voltage coefficient g would be 83.9 mV m/N and the largest shear coefficient would be 31.1 pC/N. The hydrostatic coefficient is too unsure to count as a result, since a small error in the forces would change it by more than a quarter.", "Those oversensitive figures came out as follows: the longitudinal k² 1.3%, the shear k² 6.6%, the largest longitudinal d 25.1 pC/N, a plate's largest g 142.4 mV m/N, the largest shear coefficient 52.2 pC/N and the hydrostatic coefficient 11.3 pC/N.", "The remaining notes are on the crystal's structure and ground state.", "The crystal's relaxation moved far from the starting structure."]}, "run_times": {"this_property": ["r²SCAN+rVV10 finite-difference Γ-point phonons with their ground state (12 atoms, 5×5×5 k-mesh): 8.6 min on 16 vCPUs (AMD EPYC).", "r²SCAN DFPT permittivity and Born charges with their ground state (12 atoms, 5×5×5 k-mesh, 8×8×8 k-mesh for the field's response in a reduced basis): 22 min on 16 vCPUs (AMD EPYC).", "r²SCAN DFPT permittivity and Born charges with their ground state (12 atoms, 8×8×8 k-mesh, further k-points of its own for the field's response): 9.5 min on 16 vCPUs (AMD EPYC).", "r²SCAN+rVV10 single point with Berry-phase polarisation, 9 runs (12 atoms, 6×6×6 k-mesh): 2.2 to 3.6 min each on 16 vCPUs (AMD EPYC), summing to 25 min.", "Together these used 18 vCPU-hours."]}}